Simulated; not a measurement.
{"formula": "Zr2Au3Zn5", "space_group": "Cmc2_1", "property": "relaxed structure and formation energy", "method": {"name": "r²SCAN", "program": "our DFT code", "known_error": "On alloys and other crystals with few anions or none in our tests, it missed measured formation enthalpies by 0.05 eV per atom and volumes by 1.5% on average. Its competing phases and elements may have used any of our builds. Put on one zero, their energies agreed within 0.13 meV per atom in nine of ten, but about one magnetic run in fifty ended in another state."}, "notes": ["A learned potential took the relaxation's first steps, and DFT finished it. No distortion of lower symmetry was looked for, except any that an order of spins or orbitals brings, so the crystal may be unstable against one.", "The values with spin–orbit coupling rest on a further run, with no atom moved and the spins started along c. All the others leave it out. In our tests on six compounds, our DFT code and VASP differed by 0.01 eV per atom on average in the coupling's effect on the formation energy.", "The hull is built from a list of measured and predicted phases of these elements, in the same method. Most of those were relaxed by a learned potential and then loosely by DFT, which in a few left the potential's cell as it was.", "In our tests the cohesive energies of 22 transition metals missed by 0.4 eV per atom on average, and a compound carries its elements' errors in proportion.", "The states at the Fermi level are averaged over about 0.1 eV.", "A label such as Zr1 counts that element's sites, in the structure's order.", "The formation energy is relative to ω-Zr (lower in r²SCAN than its usual form), fcc Au and hcp Zn.", "Our list of phases has no other structure of this formula, so none was compared."], "caution": "Some of these results are doubtful; see the notes after them.", "values": {"formation_energy_eV_per_atom": -0.366, "energy_above_hull_meV_per_atom": 28, "cohesive_energy_eV_per_atom": 3.27, "band_gap_eV": 0.0, "states_at_fermi_level_per_eV_per_atom": 0.41, "unenhanced_sommerfeld_coefficient_mJ_per_K2_per_mol_of_atoms": 0.98, "density_g_per_cm3": 10.69, "volume_Å3_per_atom": 17.09, "magnetic_order": "ferromagnetic", "kind_of_order_is_decided_in_this_method": false, "net_moment_μB_per_formula_unit": 0.37, "formation_energy_with_spin_orbit_eV_per_atom": -0.391, "band_gap_with_spin_orbit_eV": 0.0, "states_at_fermi_level_with_spin_orbit_per_eV_per_atom": 0.42, "dimensions_of_bonding": 3, "is_polar": true, "nearest_neighbours_Å": {"Zn–Zn": 2.48, "Au–Zn": 2.52, "Zr–Zn": 2.93}, "neighbours": {"Zr1": "6 Zn at 2.93 to 3.14 Å, 6 Au at 2.96 to 3.16 Å and 2 Zr at 3.24 Å", "Zr2": "11 Zn at 2.94 to 3.53 Å and 6 Au at 3.06 to 3.40 Å", "Au1": "6 Zn at 2.54 to 2.82 Å and 4 Zr (1 at 2.96, 2 at 3.06 and 1 at 3.16 Å)", "Au2": "7 Zn at 2.52 to 2.59 Å and 3 Zr (2 at 3.26 and 1 at 3.40 Å)", "Au3": "5 Zn at 2.56 to 2.67 Å and 5 Zr (2 at 2.97, 2 at 3.03 and 1 at 3.32 Å)", "Zn1": "3 Zn (1 at 2.48 and 2 at 2.98 Å), 3 Au (2 at 2.56 and 1 at 2.66 Å) and 4 Zr (2 at 3.01, 1 at 3.10 and 1 at 3.14 Å)", "Zn2": "4 Au (1 at 2.52, 1 at 2.54 and 2 at 2.59 Å), 5 Zn (1 at 2.59, 2 at 3.14 and 2 at 3.16 Å) and 3 Zr (2 at 3.03 and 1 at 3.25 Å)", "Zn3": "2 Zn at 2.48 and 2.59 Å, 3 Au (1 at 2.53 and 2 at 2.58 Å) and 3 Zr (2 at 2.94 and 1 at 3.29 Å) [4 more Zn at 3.16 to 3.29 Å]", "Zn4": "4 Au (1 at 2.56, 1 at 2.61 and 2 at 2.82 Å), 7 Zn (1 at 2.59 and 6 at 2.98 to 3.29 Å) and 4 Zr (1 at 3.32, 1 at 3.53 and 2 at 3.57 Å)", "Zn5": "4 Au (2 at 2.55, 1 at 2.59 and 1 at 2.67 Å), 1 Zn at 2.59 Å and 5 Zr (2 at 2.93, 2 at 3.05 and 1 at 3.28 Å)"}, "shortest_distances_of_other_pairs_Å": {"Au–Au": 3.75}, "lowest_mixture_of_other_formulas": [{"formula": "ZrAuZn2", "space_group": "Cmcm", "share_of_atoms": 0.457, "formation_energy_eV_per_atom": -0.426, "structure_is_from": "Alexandria"}, {"formula": "AuZn3", "space_group": "Pm-3n", "share_of_atoms": 0.286, "formation_energy_eV_per_atom": -0.18, "structure_is_from": "the Materials Project"}, {"formula": "Zr3Au4Zn2", "space_group": "C2/m", "share_of_atoms": 0.257, "formation_energy_eV_per_atom": -0.575, "structure_is_from": "Alexandria"}], "energy_above_that_mixture_meV_per_atom": 28}, "structure": {"cell": {"a": 4.327, "b": 24.676, "c": 6.405}, "sites": [["Zr", "4a", 0, 0.0096, 0.0094], ["Zr", "4a", 0, 0.3266, 0], ["Au", "4a", 0, 0.105, 0.2888], ["Au", "4a", 0, 0.2721, 0.4875], ["Au", "4a", 0, 0.4481, 0.2216], ["Zn", "4a", 0, 0.1072, 0.7042], ["Zn", "4a", 0, 0.2047, 0.1914], ["Zn", "4a", 0, 0.2052, 0.7869], ["Zn", "4a", 0, 0.3755, 0.5173], ["Zn", "4a", 0, 0.4494, 0.8043]], "relaxed_in": "r²SCAN", "before_relaxation": {"source": "a calculated one from the Alexandria database", "space_group": "Cmc2_1", "cell": {"a": 4.381, "b": 25.118, "c": 6.4}, "sites": [["Zr", "4a", 0, 0.0083, 0], ["Zr", "4a", 0, 0.3262, 0.0018], ["Au", "4a", 0, 0.1043, 0.2821], ["Au", "4a", 0, 0.2718, 0.495], ["Au", "4a", 0, 0.4479, 0.2101], ["Zn", "4a", 0, 0.1071, 0.7027], ["Zn", "4a", 0, 0.2042, 0.1994], ["Zn", "4a", 0, 0.2038, 0.7915], ["Zn", "4a", 0, 0.3746, 0.5055], ["Zn", "4a", 0, 0.4498, 0.7875]]}}, "notes_on_the_results": {"notes": ["The magnetic order is undecided, since the lowest states are too close to rank with confidence. DFT often gives a metal weak moments that the real one lacks, so this one's may not be real."]}, "run_times": {"relaxation_and_ground_state": ["The learned potential PET-MAD, first guess at the structure, which DFT may not use (20 atoms): 11 s on 4 vCPUs (AMD EPYC).", "Our DFT code, r²SCAN single point, 2 runs (20 atoms): 51 s (36 k-points, spin-polarised) and 59 s (120 k-points, light settings) on 4 vCPUs (Intel Xeon).", "Our DFT code, r²SCAN single point, 12 runs (spin-polarised): from 32 s (20 atoms, 192 k-points, light settings) to 3.3 min (40 atoms, 96 k-points, light settings) on 16 vCPUs, summing to 22 min.", "Our DFT code, r²SCAN relaxation, 3 runs (spin-polarised): from 49 s (20 atoms, 120 k-points, 5 steps) to 3.1 min (20 atoms, 336 k-points, 4 steps) on 16 vCPUs, summing to 6.0 min.", "Our DFT code, r²SCAN single point with band energies (20 atoms, 336 k-points, bands at 125 k-points, spin-polarised): 5.3 min on 16 vCPUs (Intel Xeon).", "Our DFT code, r²SCAN single point with density of states (20 atoms, 100 k-points, 800-point k-mesh for the density of states, spin-polarised): 96 s on 16 vCPUs (Intel Xeon).", "Our DFT code, r²SCAN+SOC single point with density of states (20 atoms, 100 k-points, 800-point k-mesh for the density of states): 3.0 min on 16 vCPUs (AMD EPYC).", "Together these used 10 vCPU-hours."]}}